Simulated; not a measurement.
{"material": "amorphous Sc₀.₈Al₀.₂O₁.₅ on Si", "family": "amorphous insulators on silicon, germanium and other cubic channels", "design": {"channel": "Si", "host": "Sc", "guest": "Al", "share": 0.2, "nitrogen": 0}, "what": "one periodic stack of amorphous Sc₀.₈Al₀.₂O₁.₅ and Si(001), with two interfaces", "formula": "Al10Sc40O91Si88", "method": "A stack is periodic, with two abrupt interfaces on Si(001), and has no native oxide, interlayer, hydrogen or fixed charge. The insulator has just enough extra anions to take the electrons of the faces' cut bonds. The insulator was melted and quenched between the faces by the learned potential PET-MAD, with every mass set to 25 u, under restraints that keep the channel whole, its back bonds free of anions, the anions apart and the film unpolarised. Then r²SCAN relaxed it for up to about eight steps at one k-point, with the channel's inner planes held, and lined up the two sides by the potentials at their atoms. The insulator's edges are medians over 6 cells of the glass alone, which PET-MAD quenched and r²SCAN relaxed. They are from PBE0 with 1/ε∞ of exact exchange, in one snapshot of PET-MAD's zero-point and 300 K vibrations. The channel's edges are HSE06's at r²SCAN's lattice, with the valence edge raised as spin–orbit coupling raises r²SCAN's. The code is our DFT code, but for the channel's lattice and spin–orbit shift and the glass's ε∞, which are VASP's.", "check_against_measurements": {"summary": "This method failed its check, against internal photoemission from one group on 12 channels and photoemission from seven groups on silicon. Between channels, a change in the insulator's conduction edge over the channel's valence edge was 0.68 eV off (root mean square), where 0.5 was allowed and predicting no change gives 0.70. A change of insulator was 0.69 eV off for electrons, against 0.64, and 0.87 for holes, against 0.92. Without silica, both were about twice as far off as predicting no change. Against internal photoemission, the conduction edges of insulators other than silica lay 0.5 eV too low on silicon, on average, and 0.5 eV too high on germanium. Barriers for holes were 0.7 eV too high on average, and Al₂O₃'s and HfO₂'s on silicon 0.9 to 2.3 eV too high. Nine of the alloy channels weren't compared, SiGe among them. The channel's gap, which the barrier for electrons subtracts, is unchecked, as are the density, the permittivity and the bonds.", "properties": {}}, "caveats": ["The potential feels no long-range field, and it sets where the ions near the interface end up, and so the interface's dipole. Melting eight pairs again in r²SCAN moved their mean barriers by up to 0.7 eV, and the standard errors leave that out.", "A stack has a gap if r²SCAN gives it over 0.3 eV at its one k-point. The others are averaged in, and the mean is unsound if they are the majority.", "By our own rule, a cell is partly crystallised if its cations' strongest Bragg peak is over half a perfect crystal's. Glassy ones have 0.15 to 0.4 of it, and some lie between.", "The hybrid's gaps of these glasses can miss those of real films by about 2 eV either way. Silica's is 9.9 eV against a measured 8.9 (Afanas'ev and Stesmans, 2000)."], "against_photoemission": "This very pair wasn't compared. In the check's Sc₂O₃ on Si, the insulator's conduction edge over the channel's valence edge is 0.33 eV below one group's measured value, and the barrier for holes is 0.51 eV above what follows from that group's gap of the insulator. This design may miss by another amount.", "this_stack": {"electron_barrier_ev": 1.514, "hole_barrier_ev": 3.406, "r2scan_gap_at_one_k_point_ev": 1.269}, "mean_of_all_stacks": {"electron_barrier_ev": 1.473, "hole_barrier_ev": 3.447, "percent_with_a_gap": 100.0}, "partly_crystallised": false, "strongest_bragg_peak_of_the_cations": 0.304, "mean_atom_of_the_channel_faces": {"bonds_to_insulator_anions": 2.0, "bonds_to_insulator_cations": 0.0, "bonds_along_the_face": 0.0, "share_with_under_four_bonds": 0.0}, "largest_force_left_ev_angstrom": 0.064, "quench_ps": 14.1, "structure_from_learned_potential": {"lattice_angstrom": [[10.88, 0.0, 0.0], [0.0, 10.88, 0.0], [0.0, 0.0, 31.816]], "sites_fractional": [["Si", 0.9672, 0.9882, 0.4297], ["Si", 0.2677, 0.2744, 0.4282], ["Si", 0.9806, 0.4693, 0.4333], ["Si", 0.2749, 0.7744, 0.4308], ["Si", 0.4897, 0.9774, 0.4316], ["Si", 0.7667, 0.2686, 0.4226], ["Si", 0.4828, 0.4791, 0.4312], ["Si", 0.7709, 0.7741, 0.4243], ["Si", 0.125, 0.3776, 0.3853], ["Si", 0.3802, 0.1257, 0.3893], ["Si", 0.1251, 0.8813, 0.39], ["Si", 0.3779, 0.6275, 0.3883], ["Si", 0.6278, 0.386, 0.3842], ["Si", 0.8737, 0.1252, 0.3823], ["Si", 0.6275, 0.8801, 0.3838], ["Si", 0.8821, 0.6231, 0.3884], ["Si", 0.003, 0.251, 0.3418], ["Si", 0.2509, 0.0036, 0.3447], ["Si", 0.0064, 0.7505, 0.3447], ["Si", 0.2512, 0.5048, 0.3434], ["Si", 0.5027, 0.2505, 0.3437], ["Si", 0.7487, 0.0023, 0.3404], ["Si", 0.5014, 0.7495, 0.343], ["Si", 0.7542, 0.5071, 0.3423], ["Si", 0.125, 0.125, 0.2992], ["Si", 0.375, 0.375, 0.2992], ["Si", 0.125, 0.625, 0.2992], ["Si", 0.375, 0.875, 0.2992], ["Si", 0.625, 0.125, 0.2992], ["Si", 0.875, 0.375, 0.2992], ["Si", 0.625, 0.625, 0.2992], ["Si", 0.875, 0.875, 0.2992], ["Si", 0.0, 0.0, 0.2565], ["Si", 0.25, 0.25, 0.2565], ["Si", 0.0, 0.5, 0.2565], ["Si", 0.25, 0.75, 0.2565], ["Si", 0.5, 0.0, 0.2565], ["Si", 0.75, 0.25, 0.2565], ["Si", 0.5, 0.5, 0.2565], ["Si", 0.75, 0.75, 0.2565], ["Si", 0.125, 0.375, 0.2137], ["Si", 0.375, 0.125, 0.2137], ["Si", 0.125, 0.875, 0.2137], ["Si", 0.375, 0.625, 0.2137], ["Si", 0.625, 0.375, 0.2137], ["Si", 0.875, 0.125, 0.2137], ["Si", 0.625, 0.875, 0.2137], ["Si", 0.875, 0.625, 0.2137], ["Si", 0.0, 0.25, 0.171], ["Si", 0.25, 0.0, 0.171], ["Si", 0.0, 0.75, 0.171], ["Si", 0.25, 0.5, 0.171], ["Si", 0.5, 0.25, 0.171], ["Si", 0.75, 0.0, 0.171], ["Si", 0.5, 0.75, 0.171], ["Si", 0.75, 0.5, 0.171], ["Si", 0.125, 0.125, 0.1282], ["Si", 0.375, 0.375, 0.1282], ["Si", 0.125, 0.625, 0.1282], ["Si", 0.375, 0.875, 0.1282], ["Si", 0.625, 0.125, 0.1282], ["Si", 0.875, 0.375, 0.1282], ["Si", 0.625, 0.625, 0.1282], ["Si", 0.875, 0.875, 0.1282], ["Si", 0.0084, 0.9952, 0.0866], ["Si", 0.2482, 0.2488, 0.0836], ["Si", 0.0045, 0.5005, 0.0828], ["Si", 0.2537, 0.7457, 0.0856], ["Si", 0.5046, 0.0008, 0.0834], ["Si", 0.7478, 0.2484, 0.0868], ["Si", 0.5049, 0.4993, 0.0849], ["Si", 0.7544, 0.7459, 0.0825], ["Si", 0.1317, 0.3784, 0.0378], ["Si", 0.3753, 0.1246, 0.0403], ["Si", 0.1378, 0.8745, 0.0425], ["Si", 0.3813, 0.6256, 0.0421], ["Si", 0.6282, 0.3705, 0.0419], ["Si", 0.8789, 0.1225, 0.0484], ["Si", 0.6375, 0.8804, 0.0394], ["Si", 0.8826, 0.6213, 0.0365], ["Si", 0.9866, 0.25, 0.0031], ["Si", 0.2846, 0.972, 0.9958], ["Si", 0.9936, 0.7802, 0.9977], ["Si", 0.2765, 0.494, 0.9945], ["Si", 0.4745, 0.2753, 0.9992], ["Si", 0.7859, 0.9956, 0.9977], ["Si", 0.4957, 0.765, 0.0002], ["Si", 0.781, 0.4582, 0.998], ["O", 0.4386, 0.2664, 0.8625], ["O", 0.2192, 0.0044, 0.9519], ["Sc", 0.7044, 0.7493, 0.7396], ["O", 0.8078, 0.604, 0.7741], ["Al", 0.4035, 0.9647, 0.5849], ["O", 0.2247, 0.6524, 0.5613], ["O", 0.7939, 0.5477, 0.8653], ["Al", 0.7066, 0.9061, 0.5814], ["O", 0.6002, 0.7986, 0.6872], ["O", 0.6248, 0.5852, 0.7125], ["O", 0.4009, 0.563, 0.7967], ["O", 0.4664, 0.0094, 0.8861], ["Al", 0.5819, 0.1556, 0.4966], ["O", 0.3553, 0.7481, 0.7069], ["O", 0.0135, 0.8451, 0.5597], ["Sc", 0.9523, 0.2498, 0.7517], ["Al", 0.9965, 0.1105, 0.6536], ["O", 0.3705, 0.3806, 0.4384], ["Sc", 0.4418, 0.2859, 0.7226], ["O", 0.6446, 0.3935, 0.8048], ["Sc", 0.5368, 0.1544, 0.6324], ["Sc", 0.2518, 0.4759, 0.7749], ["Sc", 0.4837, 0.6929, 0.8324], ["O", 0.0707, 0.133, 0.7794], ["O", 0.6193, 0.7513, 0.7946], ["Sc", 0.0136, 0.1591, 0.8398], ["Sc", 0.6993, 0.4588, 0.7498], ["O", 0.1944, 0.2667, 0.6175], ["Sc", 0.4467, 0.5979, 0.6882], ["Sc", 0.1577, 0.8563, 0.6034], ["O", 0.1197, 0.6291, 0.8624], ["Al", 0.7534, 0.0373, 0.6967], ["Sc", 0.7764, 0.3226, 0.6723], ["O", 0.2353, 0.7283, 0.4774], ["O", 0.9673, 0.3198, 0.8755], ["O", 0.9013, 0.3678, 0.5584], ["O", 0.4551, 0.6998, 0.5381], ["O", 0.9306, 0.7918, 0.8183], ["O", 0.6937, 0.7053, 0.4597], ["Sc", 0.9335, 0.8514, 0.6854], ["Sc", 0.1031, 0.7753, 0.8193], ["Sc", 0.5096, 0.8492, 0.9112], ["O", 0.8239, 0.1783, 0.7104], ["Al", 0.8146, 0.4917, 0.5769], ["Sc", 0.4486, 0.9065, 0.6883], ["Al", 0.0505, 0.3086, 0.5905], ["O", 0.0128, 0.1601, 0.9631], ["O", 0.1035, 0.148, 0.6938], ["O", 0.6661, 0.2314, 0.5376], ["O", 0.7964, 0.9083, 0.7269], ["Al", 0.2999, 0.2535, 0.8342], ["O", 0.5962, 0.0506, 0.6805], ["Sc", 0.4815, 0.4185, 0.829], ["Sc", 0.1762, 0.0145, 0.7478], ["O", 0.0127, 0.1724, 0.5514], ["Sc", 0.694, 0.6659, 0.6539], ["O", 0.7926, 0.799, 0.6167], ["O", 0.5354, 0.615, 0.6302], ["O", 0.8094, 0.022, 0.5638], ["O", 0.3693, 0.7779, 0.8785], ["O", 0.5632, 0.9645, 0.5915], ["O", 0.3612, 0.295, 0.7826], ["O", 0.0358, 0.485, 0.4812], ["O", 0.6135, 0.3357, 0.7095], ["Sc", 0.9702, 0.5549, 0.7474], ["Sc", 0.0902, 0.536, 0.5455], ["O", 0.7215, 0.5044, 0.9555], ["O", 0.0722, 0.7496, 0.647], ["O", 0.1934, 0.2346, 0.4704], ["O", 0.1039, 0.0183, 0.6232], ["O", 0.9254, 0.6113, 0.5692], ["Sc", 0.0509, 0.9668, 0.9303], ["O", 0.9376, 0.2449, 0.6293], ["Sc", 0.9706, 0.0073, 0.5336], ["O", 0.5206, 0.2098, 0.9575], ["O", 0.2365, 0.5677, 0.9529], ["O", 0.3844, 0.8736, 0.4413], ["Sc", 0.9777, 0.5851, 0.6466], ["O", 0.8686, 0.2422, 0.8054], ["Sc", 0.5581, 0.3862, 0.5284], ["O", 0.554, 0.7144, 0.9562], ["O", 0.8997, 0.8975, 0.983], ["O", 0.2078, 0.1351, 0.8519], ["Sc", 0.7874, 0.3611, 0.8462], ["Sc", 0.656, 0.5976, 0.9089], ["Sc", 0.0688, 0.4569, 0.8494], ["O", 0.6871, 0.247, 0.6229], ["O", 0.8866, 0.3464, 0.4456], ["O", 0.4184, 0.4124, 0.5691], ["O", 0.9485, 0.0635, 0.8887], ["O", 0.5417, 0.0117, 0.4781], ["O", 0.3779, 0.385, 0.9856], ["Sc", 0.7806, 0.7037, 0.83], ["Sc", 0.4002, 0.5847, 0.5896], ["O", 0.9917, 0.063, 0.4739], ["Sc", 0.5485, 0.1717, 0.8997], ["O", 0.8666, 0.6788, 0.6936], ["O", 0.8721, 0.0072, 0.6576], ["O", 0.0871, 0.8709, 0.7208], ["O", 0.3315, 0.0379, 0.7127], ["Sc", 0.0377, 0.2797, 0.4967], ["O", 0.1392, 0.8744, 0.8815], ["O", 0.8713, 0.876, 0.4432], ["O", 0.398, 0.2387, 0.6648], ["O", 0.3369, 0.4456, 0.7152], ["O", 0.0507, 0.4249, 0.7845], ["O", 0.2358, 0.4021, 0.8391], ["O", 0.2926, 0.8934, 0.5531], ["O", 0.6399, 0.7641, 0.8776], ["O", 0.8658, 0.4118, 0.7223], ["O", 0.6786, 0.2099, 0.4571], ["O", 0.7396, 0.7934, 0.5413], ["Sc", 0.8632, 0.193, 0.9229], ["O", 0.3071, 0.5645, 0.6435], ["O", 0.523, 0.5468, 0.87], ["O", 0.6801, 0.5203, 0.5492], ["O", 0.4476, 0.2411, 0.5101], ["O", 0.7149, 0.2495, 0.888], ["O", 0.5367, 0.5066, 0.4786], ["O", 0.0628, 0.7707, 0.952], ["O", 0.8773, 0.3441, 0.9827], ["Al", 0.3054, 0.7518, 0.5257], ["Sc", 0.2157, 0.4202, 0.6588], ["Sc", 0.2857, 0.9648, 0.8594], ["O", 0.0763, 0.4676, 0.6112], ["O", 0.0905, 0.533, 0.6938], ["Sc", 0.1982, 0.7043, 0.9114], ["Al", 0.878, 0.762, 0.5695], ["Sc", 0.2558, 0.1118, 0.6534], ["O", 0.8023, 0.5016, 0.6329], ["Sc", 0.3155, 0.2662, 0.555], ["O", 0.1401, 0.6478, 0.7662], ["O", 0.7518, 0.0696, 0.9553], ["O", 0.3836, 0.1245, 0.5903], ["O", 0.3392, 0.9225, 0.635], ["Sc", 0.8074, 0.2059, 0.5765], ["O", 0.2318, 0.9126, 0.8016], ["Sc", 0.622, 0.6654, 0.513], ["O", 0.1484, 0.3603, 0.5427], ["O", 0.3969, 0.872, 0.9801], ["Sc", 0.178, 0.7137, 0.7068]]}, "structure_after_r2scan": {"lattice_angstrom": [[10.88, 0.0, 0.0], [0.0, 10.88, 0.0], [0.0, 0.0, 31.816]], "sites_fractional": [["Si", 0.9671, 0.9902, 0.4263], ["Si", 0.2642, 0.2725, 0.4297], ["Si", 0.9778, 0.4628, 0.4334], ["Si", 0.2692, 0.775, 0.4293], ["Si", 0.4864, 0.9739, 0.4315], ["Si", 0.7673, 0.2577, 0.4219], ["Si", 0.4735, 0.4809, 0.4279], ["Si", 0.772, 0.7767, 0.4262], ["Si", 0.1212, 0.3727, 0.3859], ["Si", 0.3779, 0.1246, 0.3904], ["Si", 0.1226, 0.8806, 0.3884], ["Si", 0.3727, 0.6294, 0.3865], ["Si", 0.624, 0.3799, 0.3858], ["Si", 0.872, 0.1228, 0.3789], ["Si", 0.6272, 0.8787, 0.3846], ["Si", 0.8815, 0.623, 0.3901], ["Si", 0.0023, 0.2502, 0.3406], ["Si", 0.2505, 0.0038, 0.3443], ["Si", 0.0036, 0.7483, 0.3442], ["Si", 0.2483, 0.5013, 0.3432], ["Si", 0.5006, 0.248, 0.3438], ["Si", 0.7454, 0.9984, 0.3395], ["Si", 0.5011, 0.7498, 0.3426], ["Si", 0.7518, 0.5045, 0.3436], ["Si", 0.125, 0.125, 0.2992], ["Si", 0.375, 0.375, 0.2992], ["Si", 0.125, 0.625, 0.2992], ["Si", 0.375, 0.875, 0.2992], ["Si", 0.625, 0.125, 0.2992], ["Si", 0.875, 0.375, 0.2992], ["Si", 0.625, 0.625, 0.2992], ["Si", 0.875, 0.875, 0.2992], ["Si", 0.0, 0.0, 0.2565], ["Si", 0.25, 0.25, 0.2565], ["Si", 0.0, 0.5, 0.2565], ["Si", 0.25, 0.75, 0.2565], ["Si", 0.5, 0.0, 0.2565], ["Si", 0.75, 0.25, 0.2565], ["Si", 0.5, 0.5, 0.2565], ["Si", 0.75, 0.75, 0.2565], ["Si", 0.125, 0.375, 0.2137], ["Si", 0.375, 0.125, 0.2137], ["Si", 0.125, 0.875, 0.2137], ["Si", 0.375, 0.625, 0.2137], ["Si", 0.625, 0.375, 0.2137], ["Si", 0.875, 0.125, 0.2137], ["Si", 0.625, 0.875, 0.2137], ["Si", 0.875, 0.625, 0.2137], ["Si", 0.0, 0.25, 0.171], ["Si", 0.25, 0.0, 0.171], ["Si", 0.0, 0.75, 0.171], ["Si", 0.25, 0.5, 0.171], ["Si", 0.5, 0.25, 0.171], ["Si", 0.75, 0.0, 0.171], ["Si", 0.5, 0.75, 0.171], ["Si", 0.75, 0.5, 0.171], ["Si", 0.125, 0.125, 0.1282], ["Si", 0.375, 0.375, 0.1282], ["Si", 0.125, 0.625, 0.1282], ["Si", 0.375, 0.875, 0.1282], ["Si", 0.625, 0.125, 0.1282], ["Si", 0.875, 0.375, 0.1282], ["Si", 0.625, 0.625, 0.1282], ["Si", 0.875, 0.875, 0.1282], ["Si", 0.0055, 0.9977, 0.0869], ["Si", 0.2452, 0.2497, 0.0834], ["Si", 0.0019, 0.5006, 0.0829], ["Si", 0.251, 0.7476, 0.086], ["Si", 0.5002, 0.0027, 0.0837], ["Si", 0.7447, 0.2508, 0.0871], ["Si", 0.5026, 0.5002, 0.0848], ["Si", 0.7511, 0.7464, 0.0831], ["Si", 0.125, 0.3766, 0.0373], ["Si", 0.368, 0.123, 0.0397], ["Si", 0.1303, 0.8737, 0.043], ["Si", 0.3746, 0.6245, 0.0426], ["Si", 0.6211, 0.3685, 0.0415], ["Si", 0.8735, 0.1233, 0.0491], ["Si", 0.6293, 0.8786, 0.0404], ["Si", 0.8745, 0.6193, 0.037], ["Si", 0.9768, 0.2495, 0.0026], ["Si", 0.2718, 0.9705, 0.9954], ["Si", 0.9826, 0.7794, 0.0], ["Si", 0.2692, 0.4937, 0.9955], ["Si", 0.4655, 0.2747, 0.999], ["Si", 0.7758, 0.9951, 0.0007], ["Si", 0.4857, 0.765, 0.0013], ["Si", 0.7702, 0.4585, 0.9977], ["O", 0.4079, 0.2594, 0.8608], ["O", 0.205, 0.9989, 0.9509], ["Sc", 0.6645, 0.7386, 0.7378], ["O", 0.7751, 0.5983, 0.7724], ["Al", 0.3645, 0.967, 0.5832], ["O", 0.1993, 0.6274, 0.5555], ["O", 0.7605, 0.5428, 0.8643], ["Al", 0.6662, 0.9002, 0.5814], ["O", 0.5463, 0.7797, 0.6867], ["O", 0.5941, 0.5722, 0.7101], ["O", 0.3667, 0.5613, 0.7984], ["O", 0.4384, 0.0041, 0.8857], ["Al", 0.5845, 0.1531, 0.4938], ["O", 0.3094, 0.7517, 0.7028], ["O", 0.9682, 0.8588, 0.5579], ["Sc", 0.9228, 0.2389, 0.7504], ["Al", 0.9423, 0.1132, 0.6602], ["O", 0.356, 0.3901, 0.4369], ["Sc", 0.4093, 0.2862, 0.7216], ["O", 0.6096, 0.3918, 0.8051], ["Sc", 0.4948, 0.1465, 0.6295], ["Sc", 0.2214, 0.4749, 0.7745], ["Sc", 0.4528, 0.6893, 0.8347], ["O", 0.0289, 0.1183, 0.7824], ["O", 0.5841, 0.7416, 0.7933], ["Sc", 0.9786, 0.1555, 0.8412], ["Sc", 0.6687, 0.4493, 0.7495], ["O", 0.1461, 0.2638, 0.6297], ["Sc", 0.417, 0.6089, 0.6844], ["Sc", 0.1079, 0.8743, 0.6022], ["O", 0.0913, 0.6224, 0.864], ["Al", 0.7101, 0.0311, 0.6942], ["Sc", 0.7392, 0.3188, 0.6701], ["O", 0.2187, 0.7323, 0.4749], ["O", 0.9364, 0.3179, 0.8748], ["O", 0.8833, 0.3666, 0.5602], ["O", 0.4283, 0.6958, 0.5372], ["O", 0.8976, 0.7841, 0.82], ["O", 0.6962, 0.7083, 0.4619], ["Sc", 0.8917, 0.8477, 0.6821], ["Sc", 0.0703, 0.7678, 0.8223], ["Sc", 0.4814, 0.8466, 0.9126], ["O", 0.7968, 0.1678, 0.7056], ["Al", 0.7897, 0.4889, 0.5752], ["Sc", 0.4066, 0.9104, 0.6879], ["Al", 0.022, 0.3072, 0.5954], ["O", 0.9983, 0.1596, 0.962], ["O", 0.0502, 0.1462, 0.7013], ["O", 0.651, 0.2424, 0.5353], ["O", 0.7503, 0.8998, 0.7235], ["Al", 0.2685, 0.2481, 0.8329], ["O", 0.5528, 0.0442, 0.6806], ["Sc", 0.4471, 0.417, 0.8302], ["Sc", 0.1339, 0.0022, 0.7516], ["O", 0.9516, 0.1483, 0.5439], ["Sc", 0.6624, 0.6536, 0.652], ["O", 0.7568, 0.7923, 0.6166], ["O", 0.5089, 0.6027, 0.6267], ["O", 0.7525, 0.0201, 0.5593], ["O", 0.3398, 0.7745, 0.8803], ["O", 0.5217, 0.9514, 0.5943], ["O", 0.3269, 0.2915, 0.7812], ["O", 0.0277, 0.4731, 0.4823], ["O", 0.5841, 0.3251, 0.7098], ["Sc", 0.9376, 0.547, 0.7465], ["Sc", 0.0615, 0.5148, 0.5452], ["O", 0.7091, 0.503, 0.9549], ["O", 0.0344, 0.7521, 0.644], ["O", 0.2006, 0.2366, 0.4756], ["O", 0.0571, 0.0212, 0.6311], ["O", 0.9003, 0.6111, 0.5696], ["Sc", 0.0297, 0.9675, 0.9325], ["O", 0.8997, 0.2423, 0.6293], ["Sc", 0.8977, 0.9915, 0.52], ["O", 0.5058, 0.2089, 0.9562], ["O", 0.226, 0.5677, 0.9539], ["O", 0.3823, 0.8689, 0.4411], ["Sc", 0.9467, 0.5846, 0.6444], ["O", 0.8342, 0.2401, 0.8043], ["Sc", 0.5424, 0.3892, 0.5236], ["O", 0.5408, 0.7145, 0.9565], ["O", 0.8898, 0.8983, 0.9851], ["O", 0.1767, 0.1301, 0.851], ["Sc", 0.7546, 0.3549, 0.8459], ["Sc", 0.6289, 0.5935, 0.9098], ["Sc", 0.039, 0.4523, 0.849], ["O", 0.6498, 0.2335, 0.6227], ["O", 0.8836, 0.3399, 0.4443], ["O", 0.3916, 0.4043, 0.5591], ["O", 0.9221, 0.0609, 0.8908], ["O", 0.5379, 0.0071, 0.4783], ["O", 0.3727, 0.3876, 0.985], ["Sc", 0.7459, 0.697, 0.829], ["Sc", 0.373, 0.5704, 0.5851], ["O", 0.9944, 0.0709, 0.4692], ["Sc", 0.5195, 0.1674, 0.8982], ["O", 0.8322, 0.6731, 0.6914], ["O", 0.8238, 0.0013, 0.654], ["O", 0.0408, 0.8672, 0.7206], ["O", 0.2865, 0.033, 0.7165], ["Sc", 0.0197, 0.2555, 0.4961], ["O", 0.1102, 0.8699, 0.8824], ["O", 0.8681, 0.8853, 0.4475], ["O", 0.3634, 0.2281, 0.665], ["O", 0.307, 0.4479, 0.7147], ["O", 0.0211, 0.4187, 0.7837], ["O", 0.206, 0.3969, 0.8387], ["O", 0.2545, 0.8783, 0.5564], ["O", 0.6053, 0.7572, 0.8763], ["O", 0.835, 0.4027, 0.7214], ["O", 0.7047, 0.1793, 0.4587], ["O", 0.7091, 0.7922, 0.5411], ["Sc", 0.8374, 0.1925, 0.9253], ["O", 0.283, 0.5605, 0.64], ["O", 0.4915, 0.5414, 0.8719], ["O", 0.6581, 0.5232, 0.547], ["O", 0.45, 0.2439, 0.4969], ["O", 0.6887, 0.2401, 0.8878], ["O", 0.5264, 0.5138, 0.4749], ["O", 0.046, 0.768, 0.9535], ["O", 0.8665, 0.3436, 0.9824], ["Al", 0.2758, 0.742, 0.5255], ["Sc", 0.1858, 0.4242, 0.66], ["Sc", 0.2553, 0.9608, 0.8607], ["O", 0.0508, 0.4667, 0.6113], ["O", 0.0574, 0.5361, 0.6928], ["Sc", 0.1748, 0.6996, 0.9128], ["Al", 0.8452, 0.7596, 0.5694], ["Sc", 0.2052, 0.1121, 0.6614], ["O", 0.7719, 0.4956, 0.6312], ["Sc", 0.3023, 0.2554, 0.5354], ["O", 0.1055, 0.6434, 0.7667], ["O", 0.7376, 0.0676, 0.9584], ["O", 0.3607, 0.1276, 0.5767], ["O", 0.3023, 0.9534, 0.6353], ["Sc", 0.7819, 0.1977, 0.5756], ["O", 0.1981, 0.902, 0.803], ["Sc", 0.5972, 0.6675, 0.5104], ["O", 0.1189, 0.3287, 0.547], ["O", 0.3862, 0.8713, 0.9803], ["Sc", 0.1358, 0.7151, 0.7072]]}, "definitions": "The barrier for holes is the channel's valence edge less the insulator's, and that for electrons is the insulator's conduction edge less the channel's. By our own rule, the glass's valence edge passes over one filled level for every 20 anions, which in oxides usually puts it 0.2 to 0.7 eV under the highest, and with nitrogen can put it further. Its conduction edge passes over up to as many empty levels that are spread over fewer than ten atoms.", "run_times": ["r²SCAN and HSE06 on the channel's crystal in our DFT code (8 atoms): 26 s on 16 vCPUs (Intel Xeon).", "melt, quench and vibrations of the glass with PET-MAD, 6 runs (110 atoms): 2,242 to 2,596 s each on 4 vCPUs (AMD EPYC).", "r²SCAN relaxation of the glass in our DFT code, 6 runs (110 atoms): 73 to 520 s each on 16 vCPUs (AMD EPYC, Intel Xeon).", "levels of the glass in our DFT code, once with HSE06 and twice with dielectric-dependent PBE0, 6 runs (110 atoms): 226 to 497 s each on 16 vCPUs (AMD EPYC, Intel Xeon).", "melt and quench of the insulator on the channel with PET-MAD, 10 runs (229 atoms): 603 to 1,257 s each on 16 vCPUs (AMD EPYC, Intel Xeon).", "r²SCAN relaxation of the stack in our DFT code, 10 runs (229 atoms): 97 to 356 s each on 16 vCPUs (AMD EPYC, Intel Xeon)."]}